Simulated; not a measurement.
{"formula": "Na2MnBr2Cl2", "space_group": "Cmmm", "property": "altermagnetism and spin splitting", "method": {"name": "r²SCAN+U+rVV10 (U = 1.7 eV on Mn)", "program": "dft", "known_error": "Its classing of a given order agreed with a second analysis for all 137 antiferromagnets in our tests, so it is as sure as the calculated order and structure."}, "notes": ["The remaining notes are on the crystal's structure and ground state.", "In our tests on five chlorides and bromides, the gap in r²SCAN with a U was up to 1.5 eV too narrow.", "r²SCAN+U+rVV10 can choose the wrong magnetic order, or give one to a crystal that really has none."], "structure": {"cell": {"a": 7.773, "b": 11.631, "c": 3.884}, "sites": [["Na", "4e", 0.25, 0.25, 0], ["Mn", "2c", 0.5, 0, 0.5], ["Br", "4g", 0.2567, 0, 0], ["Cl", "4j", 0, 0.2797, 0.5]], "relaxed_in": "r²SCAN+U+rVV10 (U = 1.7 eV on Mn)", "starting_structure": "a calculated one, made by putting other elements into a structure from the Materials Project or the Crystallography Open Database and relaxing it with the learned potential PET-OMat"}, "values": {"is_altermagnet": false, "largest_spin_moment_within_a_sphere_μB": 4.51}, "ground_state": {"method": "r²SCAN+U+rVV10", "program": "dft", "energy_above_hull_meV_per_atom": 1, "magnetic_order": "antiferromagnetic"}, "notes_on_the_results": {"notes": ["In the calculated order, spins are parallel out to 3.88 Å, and opposed in half of the Mn–Mn pairs at 6.99 Å and in half at 7.77 Å. The real crystal's pattern can be another.", "It isn't an altermagnet, since a translation takes one spin's atoms to the other's, which makes the two spins' bands the same at every k-point. None of the orders that were searched is one."]}}